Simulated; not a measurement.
{"formula": "RaFe2Se3", "space_group": "Pm", "property": "magnetic ground state among collinear orders", "method": {"name": "r²SCAN+rVV10", "program": "dft", "known_error": "On insulators without a U in our tests, it told rightly whether a magnet has a net moment or is an antiferromagnet in 124 of 135, missed measured ordered moments by 0.4 μB on average, and gave an order to 9 of 22 that really have none."}, "notes": ["The moments are spins alone, and a site's is that within a sphere whose radius is about 0.4 of its atom's shortest bond.", "A label such as Fe1 counts that element's sites, in the structure's order.", "The values with spin–orbit coupling rest on a further run, with no atom moved and the spins started along c. All the others leave it out.", "The crystal's structure is within 0.1 Å of space group Amm2.", "Nearly all the compounds of Ra from which the hull is built are copies of like elements' compounds, so a missing competing phase is likelier than usual.", "r²SCAN's large moments can open a gap in a chalcogenide or pnictide of Fe, Co or Ni that is really a metal, as FeSe is, though a real gap may also be over twice as wide."], "caution": "Some of these results are doubtful; see the notes after them.", "structure": {"cell": {"a": 7.597, "b": 5.484, "c": 7.608, "beta": 105.38}, "sites": [["Ra", "1a", 0, 0, 0], ["Ra", "1b", 0.366, 0.5, 0.633], ["Fe", "2c", 0.5401, 0.2351, 0.1758], ["Fe", "2c", 0.8215, 0.2349, 0.459], ["Se", "1a", 0.0925, 0, 0.4866], ["Se", "1a", 0.5158, 0, 0.9057], ["Se", "1a", 0.5408, 0, 0.4548], ["Se", "1b", 0.2794, 0.5, 0.144], ["Se", "1b", 0.8032, 0.5, 0.1967], ["Se", "1b", 0.8522, 0.5, 0.719]], "relaxed_in": "r²SCAN+rVV10", "starting_structure": "a calculated one, made by putting other elements into a structure from the Materials Project or the Crystallography Open Database, with its cell estimated from like compounds, by learned potentials and a fit to DFT's volumes"}, "values": {"magnetic_order": "antiferromagnetic", "kind_of_order_is_decided_in_this_method": true, "net_moment_μB_per_formula_unit": 0.0, "site_moments_μB": {"Fe1": [3.19, -3.19], "Fe2": [3.19, -3.19], "Se3": [0.15, -0.15], "Se2": [0.13, -0.13], "Se1": [0.13, -0.13]}, "with_spin_orbit": {"sizes_of_spin_moments_μB": {"Fe": 3.19, "Se": {"from": 0.0, "to": 0.15}}}, "without_it_on_the_same_k_points": {"sizes_of_spin_moments_μB": {"Fe": 3.19, "Se": {"from": 0.0, "to": 0.15}}}, "list_of_orders": [{"order": "the ground state's order (spins opposed in none of the Fe–Fe pairs at 2.48 Å, half at 2.77 Å and half at 6.32 Å)", "energy_meV_per_magnetic_atom": -123}, {"order": "spins opposed in none of the Fe–Fe pairs at 2.48 Å, half at 2.77 Å and all at 6.32 Å", "energy_meV_per_magnetic_atom": -120}, {"order": "spins opposed in none of the Fe–Fe pairs at 2.48 Å, half at 2.77 Å and none at 6.32 Å", "energy_meV_per_magnetic_atom": -114}, {"order": "spins opposed in none of the Fe–Fe pairs at 2.48 Å, none at 2.77 Å and half at 6.32 Å", "energy_meV_per_magnetic_atom": -15.4}, {"order": "parallel spins", "energy_meV_per_magnetic_atom": 0}, {"order": "spins opposed in all of the Fe–Fe pairs at 2.48 Å, none at 2.77 Å and all at 6.32 Å", "energy_meV_per_magnetic_atom": 7.5}]}, "ground_state": {"method": "r²SCAN+rVV10", "program": "dft", "energy_above_hull_meV_per_atom": 0}, "notes_on_the_results": {"notes": ["By their coarse meshes of k-points, the list's energies can be several meV off.", "The crystal's relaxation began in space group Cmcm with 12 atoms in the primitive cell, and didn't keep that symmetry.", "Spins are parallel out to 2.60 Å, and opposed in all of the Fe1–Fe1 pairs at 2.91 Å and in all of the Fe2–Fe2 pairs at 2.91 Å.", "This is the lowest state found from 20 collinear starts. The list's distances and energies, per Fe, are from rougher runs with fewer k-points, on the structure relaxed from parallel spins. With the two compared states relaxed and with the full k-points, this state lies 177 meV per Fe below parallel spins. The list leaves out further states, from −15.0 up. In the list, the states at −15.4 and 0 are metals."]}}